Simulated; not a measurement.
{"formula": "ZnGeP2", "space_group": "I-42d", "property": "the gap and the moments in a hybrid functional", "method": {"name": "a hybrid functional, starting from the crystal as relaxed in r²SCAN", "program": "dft", "settings": {"hybrid": "r2SCAN0"}, "run_in": "r²SCAN0", "as_run": ["The DFT code calculated the crystal as relaxed in r²SCAN, with no atom moved, in r²SCAN0, which has 25% exact exchange at every range, with the rest of exchange and correlation from r²SCAN."], "in_general": "Bands and any moments are made self-consistent in the hybrid from the ground state's magnetic order, with atoms held and without spin–orbit coupling. The less a crystal screens, the more exact exchange it needs. In our tests against 125 nonmagnetic solids' measured gaps, HSE06 was mostly nearer where PBE0 gave under 5 eV, which averaged 0.5 too wide. PBE0 was nearer above. Beyond 6.5 eV both fell short. The DFT code gives the levels and the moments, and our own scripts find the band edges among them."}, "notes": ["The DFT code calculated the crystal as relaxed in r²SCAN, with no atom moved, in r²SCAN0, which has 25% exact exchange at every range, with the rest of exchange and correlation from r²SCAN."], "values": {"band_gap_by_r²SCAN0_in_eV": 2.66}, "structure": {"cell": {"a": 5.447, "c": 10.73}, "sites": [["Zn", "4a", 0, 0, 0], ["Ge", "4b", 0, 0, 0.5], ["P", "8d", 0.2542, 0.25, 0.125]], "relaxed_in": "r²SCAN", "starting_structure": "a measured one from the Crystallography Open Database"}, "notes_on_the_results": {"notes": ["Band gap (r²SCAN0): 2.66 eV, indirect, from Γ to a point near k = (0.14, 0, 1). The least direct gap is 2.82 eV, at Γ. r²SCAN's own gap is 1.43 eV, and its least direct gap is 1.63 eV. Here k is in the reciprocal axes of the conventional cell."]}, "run_times": {"this_calculation": ["r²SCAN0 single point with band energies (8 atoms, 5×5×5 k-mesh, bands at 4 k-points): 59 s on 16 vCPUs (Intel Xeon)."]}}